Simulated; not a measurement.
{"formula": "LaMnSi2", "space_group": "Cmcm", "property": "dilute substitutional solute", "of": {"solute": "Mo"}, "method": {"name": "r²SCAN supercell, relaxed in a fixed cell and corrected for its strain", "program": "dft", "known_error": "In pure non-magnetic metals, plain r²SCAN missed 22 measured heats of solution by 0.13 eV on average and up to 0.5, 32 changes of volume by 0.6 Å³ and up to 3.8, with transition metals' the worst, and 18 bindings with a vacancy by 0.07 eV and up to 0.2, and all three heats at saturation were 0.3 to 0.7 eV too high; no compound was checked; no magnet was checked in this functional."}, "notes": ["One atom of Mo took the place of one of Mn or Si or La in an antiferromagnetic supercell of 80 atoms that repeats every 9.3 Å, and the atoms were relaxed in the fixed cell. Each of four unlike sites was calculated.", "An element's sites are numbered in the order in which the structure lists them.", "The remaining notes are on the crystal's structure and ground state.", "r²SCAN can give a metal moments that are too large, or that the real one lacks, and can choose the wrong order."], "caution": "Some of these results are doubtful; see the notes after them.", "structure": {"cell": {"a": 4.268, "b": 17.694, "c": 4.159}, "sites": [["La", "4c", 0, 0.0995, 0.25], ["Mn", "4c", 0, 0.7508, 0.25], ["Si", "4c", 0, 0.3272, 0.25], ["Si", "4c", 0, 0.4668, 0.25]], "relaxed_in": "r²SCAN", "starting_structure": "a measured one from the Crystallography Open Database"}, "values": {"replaces": "Mn", "heat_of_solution_from_its_element_eV": -0.21, "chemical_potential_of_the_replaced_atom_for_that_heat_from_its_element_eV": -0.53, "heat_of_solution_at_saturation_eV": 0.57, "change_of_volume_Å3_per_solute_atom": 1.2, "solute_moment_μB": 0.3}, "ground_state": {"method": "r²SCAN", "program": "dft", "energy_above_hull_meV_per_atom": 0, "magnetic_order": "antiferromagnetic"}, "notes_on_the_results": {"notes": ["Its heat of solution on Mn is −0.21 eV, counted from bcc Mo (space group Im-3m), so dissolving it gives off heat. That is for the growth of the host that favours the solute most, with a chemical potential, counted from the element at 0 K, of −0.53 eV for Mn, in equilibrium with solid LaSi₂ from the Materials Project. The heat would be 1.66 eV on Si2, 2.67 eV on La and 2.87 eV on Si1, in the growth that favours each. So those differences needn't be site preferences. The Mo prefers the site of Mn to that of Si2 by 2.06 eV where the host is grown poorest in Mn or La, and the site of Mn to that of Si2 by 1.85 eV where it is poorest in Si. At saturation the heat on Mn is 0.57 eV, with chemical potentials, counted from the elements at 0 K, of −0.76 eV for Mo and −0.51 eV for Mn, in equilibrium with solid LaMn₂Si₂ from the Materials Project, solid MoSi₂ from the Materials Project and solid La₆Si₁₁ (structure by analogy). That heat depends on how stable solid La₆Si₁₁ really is, for which only a predicted structure was used. The higher the heat at saturation, the less dissolves.", "With the Mo on Mn, relaxing moves the nearest atoms: 4 Si by 0.02 Å inwards; 4 Mn by 0.02 Å inwards. The Mo stays on the site, and as nearest neighbours has 4 Si at 2.49 Å and 4 Mn at 2.96 Å. By the cell's stress and the host's bulk modulus, each atom of Mo would swell the crystal by 1.2 Å³, or 6% of a mean atom's volume. The Mo has a moment of 0.26 μB. A real solute's may fluctuate or be screened, which this calculation can't show, and its size and heat depend on it. The cell has a net moment of 2.47 μB, against the solute's.", "On Si2 the Mo would change the volume by +7.9 Å³, has a moment of 0.99 μB, and has 3 Si at 2.43 to 2.50 Å. On La it would change the volume by −12.1 Å³, ends 0.91 Å off the site, has a moment of 0.59 μB, and has 5 Si at 2.55 to 3.03 Å. On Si1 it would change the volume by +3.2 Å³, has a moment of 0.41 μB, and has 4 Mn at 2.40 to 2.58 Å and 1 Si at 2.51 Å.", "No site between the atoms was calculated. Each cell was relaxed again after the Mo had been pushed 0.3 Å off its place, so that no symmetry could hold it. That lowered the cell's energy by 0.11 eV for the lone Mo on La, and the results above are for that form. A lower form may still have been missed. Zero-point motion and the entropy of vibrations are left out."]}, "run_times": {"this_property": ["Choice of a supercell: 2 s on 16 vCPUs (Intel Xeon).", "r²SCAN single point (16 atoms, 540 k-points, spin-polarised): 1.8 min on 4 vCPUs (Intel Xeon 6975P-C).", "r²SCAN single point, 2 runs (16 atoms, 540 k-points, spin-polarised): 4.8 to 4.9 min each on 4 vCPUs (Intel Xeon).", "r²SCAN single point, 12 runs (80 atoms, spin-polarised): from 1.8 min (12 k-points) to 12 min (108 k-points) on 16 vCPUs (AMD EPYC), summing to 46 min.", "r²SCAN single point, 3 runs (80 atoms, 108 k-points, spin-polarised): 5.8 to 9.9 min each on 32 vCPUs (AMD EPYC), summing to 22 min.", "r²SCAN relaxation in a fixed cell, 13 runs (80 atoms, 12 k-points, spin-polarised): from 1.9 min (4 steps) to 6.8 min (8 steps) on 16 vCPUs (AMD EPYC), summing to 46 min.", "Together these used 37 vCPU-hours.", "Its runs, timed or not, include those on the perfect crystal, but not any shared ones behind its elements' energies and its competing phases."]}}